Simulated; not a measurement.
{"formula": "LaB3O6", "space_group": "C2/c", "property": "point defect", "of": {"defect": "C on O's site", "site": ["O", "8f", 0.1029, 0.3123, 0.9893]}, "method": {"name": "HSE06 supercell at one k-point, with the atoms held where r²SCAN left them after a search in PBEsol, and corrected for its size", "program": "VASP 6.6.1, with our DFT code for the band gap and the permittivities, and pydefect 0.10.1 for the correction", "known_error": "Only two deep acceptors' levels were checked, which were 0.06 and 0.13 eV deeper than measured."}, "notes": ["The remaining notes are on the crystal's structure and ground state.", "The gap in r²SCAN is typically 20 to 30% too narrow, by our tests."], "caution": "Some of these results are doubtful; see the notes after them.", "values": {"host_band_gap_eV": 7.39, "stable_charges": null, "transition_levels": [{"charges": "+4/+2", "above_valence_band_eV": 1.58, "below_conduction_band_eV": 5.81}, {"charges": "+2/+1", "above_valence_band_eV": 2.94, "below_conduction_band_eV": 4.45}, {"charges": "+1/-1", "above_valence_band_eV": null, "below_conduction_band_eV": null}, {"charges": "-1/-2", "above_valence_band_eV": 4.03, "below_conduction_band_eV": 3.36}]}, "structure": {"cell": {"a": 9.943, "b": 8.177, "c": 6.515, "beta": 127.09}, "sites": [["La", "4e", 0, 0.1994, 0.25], ["B", "4e", 0, 0.7784, 0.25], ["B", "8f", 0.2264, 0.4304, 0.08], ["O", "8f", 0.1029, 0.3123, 0.9893], ["O", "8f", 0.1062, 0.1142, 0.7163], ["O", "8f", 0.2012, 0.4162, 0.4957]], "relaxed_in": "r²SCAN", "starting_structure": "a measured one from the Crystallography Open Database"}, "ground_state": {"method": "r²SCAN", "program": "our DFT code", "energy_above_hull_meV_per_atom": 7, "magnetic_order": "none"}, "notes_on_the_results": {"notes": ["Charges from +4 to −2 were calculated, in a supercell of 80 atoms whose images lie 9.9 Å apart. There, at one mean-value k-point, away from Γ, VASP relaxed 25 defect structures with PBEsol, and then, with r²SCAN, the best at each charge that the defect held. A relaxation stops, often at its first step in the second functional, once it is predicted to gain under 4 meV more in the first or 8 meV in the second, and that gain is counted. One that runs out of steps may have up to 50 meV left. The size correction (after Kumagai and Oba) uses a static permittivity of 8.1 to 9.5 by axis. Of three sites it is on the one that is lowest at a charge of −2, by 0.97 and 1.08 eV in PBEsol. Its other charges were started only there, and on another site its levels may differ.", "VASP then ran HSE06 on seven of the defect's structures and on the perfect cell, with the atoms held. Those are the states that were stable in r²SCAN or might become so, and the hybrid hasn't tested any other charge. The valence-band top is the perfect cell's highest level, moved by r²SCAN's step from its k-point to the true top, and the gap of 7.4 eV is HSE06's by our DFT code.", "The study in r²SCAN has these doubts. The closed shell at a charge of 0 came out unstable beside a stable open one, from whose structure it wasn't started. So a lower form or spin of it may have been missed, and its energy and levels aren't settled. That charge may be the lowest in mid-gap, so the energy there isn't settled. The hybrid ran only on its structures, so a level beside a charge of 0 isn't settled here either.", "As the Fermi level rises through the gap, the defect's charge seems to go from +4 to +2, then +1, then −1, then −2. (+4/+2) lies 1.58 eV above the valence-band top and 5.81 eV below the conduction-band bottom. It takes more than one electron at once (negative U), and there the charge +3 lies 0.53 eV higher. (+2/+1) lies 2.94 eV above the valence-band top and 4.45 eV below the conduction-band bottom. (+1/−1) isn't settled, and came out 3.18 eV above the valence-band top and 4.22 eV below the conduction-band bottom. It takes more than one electron at once (negative U), and there the charge 0 lies 0.18 eV higher. (−1/−2) lies 4.03 eV above the valence-band top and 3.36 eV below the conduction-band bottom.", "Counting from the valence-band top, the study from r²SCAN's energies, in the same gap, has (+4/+2) at 1.45 eV; (+2/+1) at 2.85 eV; (+1/−1) at 3.11 eV; (−1/−2) at 4.06 eV. Not all of that study's levels are settled.", "At a charge of −2, it has 3 B at 1.47 to 1.63 Å, where O had 2 B at 1.38 to 1.45 Å, and lies 0.5 Å off the site, and one O atom has moved 1.0 Å off its site. At a charge of −1, with one unpaired electron and 62% of the atoms' spin on one C, it has 3 B at 1.52 to 1.63 Å, where O had 2 B at 1.38 to 1.45 Å, and lies 0.6 Å off the site, and one O atom has moved 0.9 Å off its site. At a charge of +1, with one unpaired electron and 63% of the atoms' spin on one C, it has 1 O at 1.44 Å and 2 B at 1.51 to 1.57 Å, where O had 2 B at 1.38 to 1.45 Å, and lies 0.4 Å off the site, and one B atom has moved 0.8 Å off its site. At a charge of +2, it has 1 O at 1.27 Å and 2 B at 1.57 to 1.63 Å, where O had 2 B at 1.38 to 1.45 Å, and lies 0.7 Å off the site, and one B atom has moved 1.0 Å off its site. At a charge of +4, it has 2 O at 1.22 to 1.42 Å and 1 B at 1.58 Å, where O had 2 B at 1.38 to 1.45 Å (of which 1 B is now 2.52 Å away), and lies 1.1 Å off the site, and one O atom has moved 2.0 Å towards the defect's site.", "Much of the conduction-band bottom lies on La, whose 4f levels r²SCAN misplaces, so the defect's levels are less sure than usual.", "No charge more positive than +4 was calculated, though it may reach one, so a level may be missing. Only the nearest neighbours are listed, so longer bonds may be left out.", "HSE06 often makes so wide a gap too narrow, by a few tenths of an eV or, in the widest, by over 2 eV, so levels may lie further from one edge or both than is given, and one just inside the true gap may be missed.", "Another form of this crystal is 5 meV per atom lower, so this one may be unstable to a distortion that this supercell can't hold."]}, "run_times": {"this_property": ["Our DFT code, r²SCAN single point (20 atoms, 48 k-points): 12 s on 4 vCPUs (AMD EPYC).", "Our DFT code, HSE06 single point with band energies (20 atoms, 3×3×3 k-mesh, bands at 2 k-points): 50 s on 16 vCPUs (AMD EPYC).", "Our DFT code, r²SCAN single point with band energies (20 atoms, 100 k-points, bands at 4 k-points): 13 s on 4 vCPUs (AMD EPYC).", "Our DFT code, r²SCAN DFPT Γ-point phonons, permittivity and Born charges with their ground state (20 atoms, 48 k-points, further k-points of its own for the field's response): 25 s on 16 vCPUs (AMD EPYC).", "pydefect, finite-size charge corrections, 35 runs: 1 to 4 s each on 4 vCPUs, summing to 83 s.", "Its runs, timed or not, include those on the perfect crystal, and the semilocal search for the defect's structures."]}}